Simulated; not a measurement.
{"material": "amorphous As₂₉Ge₁₀In₉Se₅₂", "family": "infrared chalcogenide glasses", "design": {"base": "Se", "second": "In", "second_percent": 9, "third": "Ge", "third_percent": 10, "fourth": "As", "fourth_percent": 29}, "nominal_atomic_percent": {"As": 29.0, "Ge": 10.0, "In": 9.0, "Se": 52.0}, "method": "One cell of this glass, which learned potentials quenched from the melt and DFT then relaxed. One cell's values scatter about the glass's. The melts were cooled under a load, which was chosen to bring six trial glasses near their measured densities. So fast a quench leaves more disorder than a real glass has, and the composition may really crystallise or unmix. VASP then calculated the cells in r²SCAN+rVV10 at one k-point, without spin. A cell counts as relaxed if no force is over 0.15 eV/Å. A learned potential proposes how the ions follow a strain or a field, and directions in which it slides are pinned. That can leave one cell's modulus a fifth too high. The moduli are Voigt's averages, an upper bound. Neighbours are counted within 0.4 Å of the sum of their covalent radii but not across four-membered rings, and their means are over the atoms. The mean bond length averages each kind of bond's median. The formation energy is from the elements' crystals and molecules, whose runs had their own cutoff and k-meshes, with no correction. The electrons' responses are plain r²SCAN's. The spectrum is of independent electrons on a finer mesh, with the empty bands raised by HSE06's shift. Tauc's line is fitted where α is 100,000 to 400,000 per cm. The index is at 1550 nm, from that spectrum alone. The index leaves out the defects' absorption, below the Tauc gap or under 0.25 eV in r²SCAN. A nearly gapless cell's index can be a fifth from the others'.", "check_against_measurements": {"summary": "Against measurements on chalcogenide films and glasses, this method's mean error, and its root-mean-square error in a change, were: density 3% low and 4% (32 cases, and 1 with no value); Young's modulus 14% low and 20% (32 cases); index 7% high and 11% (18 cases); dielectric constant κ 4% high and 24% (8 cases, and 2 with no value); Tauc gap 22% low and 29% (27 cases). Over amorphous materials of all sorts, they were 1% high and 2% for 50 bond lengths, and 1% high and 13% for 53 coordination numbers. Between like materials the Tauc gap did no better than predicting no change. There were too few cases to judge dielectric constant κ. No formation energy or thermal conductivity was compared.", "properties": {"density": {"bar": "met", "least_change_taken_as_resolved": "10%"}, "Young's modulus": {"bar": "missed, with an error in a change of 20%, against a bar of 13% and 44% for predicting no change", "least_change_taken_as_resolved": "22%"}, "refractive index": {"bar": "missed, with an error in a change of 11%, against a bar of 3.5% and 22% for predicting no change", "least_change_taken_as_resolved": "13%"}, "mean bond length": {"bar": "missed, with an error in a change of 2.7% among films, against a bar of 2% and 22% for predicting no change", "least_change_taken_as_resolved": "4%"}, "mean coordination number": {"bar": "missed, with an error in a change of 13% (15% among films), against a bar of 10% and 69% for predicting no change", "least_change_taken_as_resolved": "17%"}}, "failed": {"Tauc gap, between like materials": "an error in a change of 29%, against a bar of 9% and 24% for predicting no change"}}, "atoms_in_the_cell": {"As": 29, "Ge": 10, "In": 9, "Se": 52}, "density_g_per_cm3": 4.612, "mean_coordination": 2.86, "mean_bond_length_angstrom": 2.502, "formation_energy_ev_per_atom": -0.177, "static_dielectric_constant": 12.258, "refractive_index": 2.824, "tauc_gap_ev": 1.475, "electronic_dielectric_constant": 7.547, "hse06_gap_between_levels_at_gamma_ev": 1.214, "failures": ["It gave no elastic constants. They came out unstable, which this method's noise can cause."], "structure_from_the_learned_potential": {"cubic_cell_side_angstrom": 14.203, "positions_angstrom": {"As": [[0.123, 11.052, 13.275], [13.267, 10.405, 1.231], [3.756, 7.907, 1.146], [4.899, 12.834, 10.953], [0.415, 3.582, 11.907], [7.423, 11.37, 12.646], [5.275, 9.836, 1.078], [4.452, 8.909, 11.454], [5.447, 1.006, 5.75], [12.746, 5.886, 6.126], [5.791, 13.019, 6.784], [13.673, 4.116, 14.176], [2.914, 13.651, 9.628], [12.613, 6.271, 13.49], [11.656, 6.12, 1.576], [8.92, 5.119, 7.787], [8.79, 1.444, 0.83], [10.344, 12.579, 14.138], [9.701, 9.494, 6.973], [2.113, 8.941, 2.665], [1.458, 8.342, 7.532], [7.621, 3.559, 0.014], [13.939, 1.887, 4.27], [11.662, 6.922, 8.228], [5.936, 11.67, 4.696], [3.122, 7.152, 6.216], [9.961, 4.609, 0.408], [6.797, 0.784, 3.64], [5.1, 7.298, 3.118]], "Ge": [[10.891, 8.329, 4.013], [9.407, 12.181, 9.719], [3.366, 11.09, 11.822], [12.291, 13.78, 8.055], [6.226, 9.246, 13.086], [12.082, 10.147, 6.793], [9.39, 1.548, 8.821], [13.28, 13.551, 1.554], [3.655, 0.452, 4.192], [2.119, 5.148, 12.721]], "In": [[3.014, 3.947, 3.201], [6.465, 5.661, 11.272], [3.881, 2.118, 11.655], [3.265, 10.081, 8.265], [12.786, 3.295, 8.853], [2.045, 6.576, 9.398], [2.679, 2.604, 7.287], [6.538, 4.17, 4.657], [6.056, 7.513, 8.037]], "Se": [[13.452, 13.282, 13.389], [11.699, 12.608, 10.024], [1.578, 7.237, 11.873], [0.181, 8.288, 1.387], [9.467, 0.356, 13.034], [7.701, 3.377, 11.879], [10.832, 5.049, 12.42], [10.478, 0.625, 6.91], [13.155, 12.247, 6.446], [8.689, 11.562, 7.548], [1.969, 6.969, 4.083], [1.471, 1.548, 12.412], [12.76, 5.782, 9.962], [10.833, 2.423, 10.39], [8.408, 2.473, 4.248], [5.456, 5.012, 2.346], [11.878, 3.685, 6.445], [8.282, 11.532, 0.691], [12.982, 9.123, 4.824], [4.63, 5.713, 9.253], [6.958, 8.564, 2.253], [1.623, 0.736, 5.548], [7.383, 7.195, 13.19], [2.4, 11.401, 13.988], [7.969, 14.078, 9.838], [10.541, 8.206, 1.659], [3.426, 12.657, 7.393], [9.204, 10.444, 11.338], [14.088, 0.954, 8.648], [4.048, 12.412, 3.421], [7.497, 6.172, 6.096], [0.494, 4.093, 4.026], [5.623, 9.81, 9.522], [10.957, 13.376, 2.148], [1.51, 5.148, 0.832], [4.379, 4.409, 12.78], [1.091, 4.374, 8.224], [10.857, 2.635, 1.349], [4.119, 4.067, 5.628], [1.657, 11.184, 10.188], [8.256, 6.773, 9.456], [0.308, 11.873, 2.656], [5.054, 0.128, 12.787], [4.819, 8.896, 6.064], [0.171, 1.379, 1.975], [7.632, 3.1, 8.209], [10.707, 6.13, 4.866], [7.945, 12.954, 4.197], [4.349, 1.587, 9.067], [3.69, 1.663, 2.187], [9.081, 9.698, 4.683], [12.741, 9.029, 8.795]]}}, "structure_relaxed_by_dft": {"cubic_cell_side_angstrom": 14.251, "positions_angstrom": {"As": [[0.229, 10.973, 13.393], [13.435, 10.422, 1.343], [3.82, 7.971, 1.317], [4.979, 12.801, 10.942], [0.431, 3.73, 11.916], [7.416, 11.434, 12.663], [5.459, 9.825, 1.17], [4.516, 8.872, 11.477], [5.386, 0.879, 5.764], [12.856, 6.061, 6.09], [5.766, 12.969, 6.849], [13.758, 4.227, 14.205], [2.966, 13.607, 9.624], [12.675, 6.393, 13.591], [11.765, 6.223, 1.654], [8.874, 5.116, 7.714], [8.884, 1.47, 0.8], [10.422, 12.609, 14.111], [9.723, 9.642, 7.052], [2.188, 8.934, 2.91], [1.355, 8.349, 7.435], [7.674, 3.606, 14.247], [13.907, 1.866, 4.257], [11.778, 7.03, 8.233], [5.948, 11.591, 4.786], [3.114, 7.065, 6.33], [9.983, 4.744, 0.545], [6.778, 0.72, 3.669], [5.182, 7.159, 3.212]], "Ge": [[10.912, 8.468, 4.062], [9.439, 12.37, 9.738], [3.415, 11.052, 11.825], [12.326, 13.931, 8.099], [6.272, 9.266, 13.135], [12.096, 10.266, 6.824], [9.43, 1.699, 8.834], [13.371, 13.539, 1.562], [3.605, 0.297, 4.183], [2.207, 5.203, 12.78]], "In": [[2.986, 3.762, 3.092], [6.408, 5.725, 11.218], [3.787, 2.063, 11.656], [3.182, 10.022, 8.295], [12.944, 3.4, 8.792], [1.526, 6.676, 9.49], [2.548, 2.421, 7.254], [6.447, 4.063, 4.694], [5.979, 7.445, 8.034]], "Se": [[13.615, 13.209, 13.453], [11.723, 12.856, 10.122], [1.687, 7.357, 12.044], [0.279, 8.312, 1.591], [9.677, 0.417, 13.065], [7.914, 3.535, 11.942], [10.838, 5.129, 12.595], [10.569, 0.819, 6.936], [13.096, 12.385, 6.45], [8.888, 11.841, 7.498], [2.137, 6.825, 4.108], [1.374, 1.633, 12.468], [13.01, 5.949, 9.965], [10.858, 2.762, 10.313], [8.384, 2.417, 4.288], [5.432, 4.882, 2.322], [11.929, 3.847, 6.436], [8.367, 11.592, 0.641], [13.026, 9.236, 4.861], [4.493, 5.755, 9.329], [7.056, 8.411, 2.286], [1.536, 0.581, 5.476], [7.461, 7.231, 13.12], [2.532, 11.323, 14.039], [8.022, 0.03, 9.886], [10.68, 8.332, 1.684], [3.384, 12.62, 7.388], [9.171, 10.563, 11.277], [14.169, 1.006, 8.715], [4.029, 12.26, 3.525], [7.404, 6.144, 6.023], [0.496, 4.042, 4.047], [5.592, 9.803, 9.479], [11.046, 13.294, 2.113], [1.608, 5.151, 0.856], [4.436, 4.345, 12.801], [1.138, 4.398, 8.074], [10.901, 2.71, 1.364], [3.988, 3.923, 5.575], [1.626, 11.095, 10.275], [8.246, 6.788, 9.386], [0.433, 11.94, 2.724], [5.033, 0.096, 12.768], [4.727, 8.862, 6.056], [0.078, 1.388, 1.958], [7.568, 3.124, 8.219], [10.704, 6.31, 4.972], [7.892, 12.901, 4.185], [4.277, 1.505, 9.056], [3.671, 1.441, 2.134], [9.08, 9.79, 4.743], [12.734, 9.192, 8.862]]}}, "run_times": ["melt and quench on a learned NEP in LAMMPS, and an anneal on PET-MAD-S 1.6, 6 runs (100 atoms): 841 to 880 s each on 4 vCPUs (AMD EPYC).", "r²SCAN+rVV10 relaxation in VASP, 6 runs (100 atoms): 454 to 1,321 s each on 16 vCPUs (AMD EPYC, Intel Xeon).", "r²SCAN response to a field in VASP, with no result: 120 s on 16 vCPUs (AMD EPYC).", "r²SCAN+rVV10 elastic constants in VASP, 5 runs (100 atoms): 554 to 837 s each on 16 vCPUs (AMD EPYC, Intel Xeon).", "HSE06 levels in VASP, 4 runs (100 atoms): 233 to 394 s each on 16 vCPUs (AMD EPYC).", "r²SCAN optical spectrum in VASP, 4 runs (100 atoms): 419 to 993 s each on 16 vCPUs (AMD EPYC).", "r²SCAN response to a field in VASP, 3 runs (100 atoms): 995 to 1,564 s each on 16 vCPUs (Intel Xeon).", "r²SCAN+rVV10 force constants in VASP, 3 runs (100 atoms): 438 to 940 s each on 16 vCPUs (AMD EPYC, Intel Xeon).", "r²SCAN+rVV10 elastic constants in VASP, with no result: 1,696 s on 16 vCPUs (AMD EPYC)."]}